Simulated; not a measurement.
{"material": "amorphous Bi₆₀La₂₅Nb₁₅ oxide", "family": "optical oxide films and glasses", "design": {"base": "Bi", "second": "Nb", "second_percent": 15, "third": "La", "third_percent": 25, "fourth": null, "fourth_percent": 0}, "nominal_atomic_percent": {"Bi": 22.64, "La": 9.43, "Nb": 5.66, "O": 62.26}, "method": "One cell of this glass, which learned potentials quenched from the melt and DFT then relaxed. One cell's values scatter about the glass's. Springs kept the hot anions from pairing. So fast a quench leaves more disorder than a real glass has, and the composition may really crystallise or unmix. VASP then calculated the cells in r²SCAN+rVV10 at one k-point, without spin. A cell counts as relaxed if no force is over 0.15 eV/Å. A learned potential proposes how the ions follow a strain or a field, and directions in which it slides are pinned. That can leave one cell's modulus a fifth too high. The moduli are Voigt's averages, an upper bound. Neighbours are counted within 1.32 times the cation's usual distance to its three nearest anions, and their means are over the cations. The mean bond length averages each kind of bond's median. The formation energy is from the elements' crystals and molecules, whose runs had their own cutoff and k-meshes, with no correction. ε∞ and the Born charges are plain r²SCAN's. ε∞ and the Born charges are from our DFT code, by perturbation theory on a 3×3×3 mesh, and the ions' part of κ from its r²SCAN+rVV10 forces at one k-point. For the charges and the ions' part, our DFT code first relaxed each cell's atoms and volume again, in r²SCAN+rVV10. ε∞, the other values and any relaxed structure shown are of the cells as VASP had relaxed them. The spectrum is VASP's r²SCAN+U, with a U of 3 eV on La's 4f shell, in Dudarev's form. It is of independent electrons on a 2×2×2 mesh, with the empty bands raised by HSE06's shift from r²SCAN+U's levels. Tauc's line is fitted where α is 30,000 to 200,000 per cm, and no gap is given where it ends well below the cells' lowest transitions. The index is at 633 nm, from our DFT code's ε∞, with that spectrum's dispersion.", "check_against_measurements": {"summary": "Against measurements on dense films and bulk glasses of oxides and oxynitrides, this method's mean error, and its root-mean-square error in a change, were: density 1% low and 5% (45 cases); Young's modulus 18% low and 21% (29 cases); index 1% high and 3% (34 cases); dielectric constant κ 3% low and 37% (76 cases); Tauc gap 13% low and 23% (31 cases, and 1 with no value). Over amorphous materials of all sorts, they were 1% high and 2% for 50 bond lengths, and 1% high and 13% for 53 coordination numbers. No formation energy or thermal conductivity was compared. Those cases had ε∞, the Born charges and the forces from VASP, so the index and κ with our DFT code's haven't been compared with measurements. Those cases had no U on La, so the Tauc gap and the index with it haven't been compared with measurements.", "properties": {"density": {"bar": "met", "least_change_taken_as_resolved": "12%"}, "Young's modulus": {"bar": "missed, with an error in a change of 21% (23% among films), against a bar of 11% and 64% for predicting no change", "least_change_taken_as_resolved": "26%"}, "refractive index": {"bar": "missed, with an error in a change of 4.1% among films, against a bar of 3.5% and 19% for predicting no change", "least_change_taken_as_resolved": "7%"}, "dielectric constant κ": {"bar": "missed, with an error in a change of 37% (45% among films), against a bar of 15% and 90% for predicting no change", "least_change_taken_as_resolved": "57%"}, "Tauc gap": {"bar": "missed, with an error in a change of 23%, against a bar of 9% and 39% for predicting no change", "least_change_taken_as_resolved": "26%"}, "mean bond length": {"bar": "missed, with an error in a change of 2.7% among films, against a bar of 2% and 22% for predicting no change", "least_change_taken_as_resolved": "4%"}, "mean coordination number": {"bar": "missed, with an error in a change of 13% (15% among films), against a bar of 10% and 69% for predicting no change", "least_change_taken_as_resolved": "17%"}}}, "doubts": ["Our DFT code's relaxation rearranged it, moving an atom by 1.7 Å, so the ions' part of its κ is of a different structure from its other values."], "atoms_in_the_cell": {"Bi": 23, "La": 9, "Nb": 6, "O": 63}, "density_g_per_cm3": 7.08, "youngs_modulus_gpa": 51.788, "mean_coordination": 5.526, "mean_bond_length_angstrom": 2.279, "formation_energy_ev_per_atom": -2.187, "static_dielectric_constant": 24.55, "refractive_index": 2.227, "tauc_gap_ev": 3.49, "bulk_modulus_gpa": 38.181, "shear_modulus_gpa": 20.326, "electronic_dielectric_constant": 4.665, "hse06_gap_between_levels_at_gamma_ev": 3.531, "failures": [], "structure_from_the_learned_potential": {"cubic_cell_side_angstrom": 12.349, "positions_angstrom": {"Bi": [[7.507, 6.537, 3.079], [4.642, 1.346, 6.578], [1.837, 5.855, 2.579], [2.842, 11.969, 3.8], [1.204, 4.319, 11.404], [10.207, 3.332, 3.397], [3.242, 10.272, 9.888], [8.601, 9.918, 0.049], [9.133, 9.473, 5.221], [6.344, 3.619, 9.416], [3.852, 6.709, 9.843], [6.086, 1.956, 3.35], [1.334, 10.806, 0.645], [6.906, 10.823, 2.953], [11.266, 7.654, 1.188], [5.42, 10.151, 6.789], [11.697, 5.51, 7.544], [1.716, 11.146, 7.005], [8.371, 4.971, 0.281], [10.1, 10.691, 8.759], [6.693, 11.697, 9.755], [9.504, 2.398, 9.312], [12.062, 0.897, 11.064]], "La": [[4.654, 0.032, 0.477], [0.91, 1.99, 1.887], [7.818, 4.245, 6.009], [10.64, 11.476, 2.706], [2.064, 7.486, 6.445], [2.295, 3.843, 8.119], [8.291, 0.412, 5.979], [4.691, 4.132, 0.411], [8.215, 1.31, 0.34]], "Nb": [[4.709, 5.375, 5.607], [0.735, 9.097, 3.631], [1.917, 3.402, 4.879], [0.144, 8.203, 10.006], [3.223, 1.217, 10.19], [3.978, 8.691, 1.961]], "O": [[3.383, 4.868, 10.727], [11.275, 8.902, 3.618], [7.69, 0.605, 3.296], [3.039, 4.964, 4.047], [3.052, 9.658, 3.276], [6.038, 5.018, 4.366], [2.328, 0.086, 11.483], [11.803, 7.231, 11.459], [2.31, 3.857, 0.908], [8.888, 3.293, 1.572], [3.892, 9.873, 0.526], [1.162, 9.609, 5.45], [9.171, 2.532, 5.059], [8.71, 10.529, 10.337], [1.83, 2.551, 10.184], [6.417, 4.668, 11.241], [2.554, 0.048, 1.722], [6.778, 11.697, 11.973], [8.717, 9.77, 3.036], [4.899, 0.124, 3.362], [0.648, 10.94, 2.88], [2.558, 1.979, 3.838], [2.567, 12.057, 8.856], [0.138, 4.383, 9.041], [8.646, 10.318, 7.326], [3.213, 6.022, 8.013], [8.189, 4.005, 8.417], [12.284, 2.681, 12.163], [1.032, 5.169, 6.33], [4.243, 7.149, 5.561], [4.648, 12.098, 10.431], [4.09, 2.024, 8.558], [11.135, 1.478, 2.811], [1.384, 7.312, 4.125], [9.119, 0.786, 8.111], [2.513, 9.454, 7.956], [9.98, 1.162, 11.14], [0.678, 9.909, 10.47], [0.572, 3.81, 3.601], [5.342, 10.009, 8.984], [9.997, 11.333, 5.019], [3.642, 3.745, 6.079], [3.651, 11.29, 6.151], [10.823, 8.744, 9.211], [12.164, 12.337, 0.599], [5.709, 8.759, 2.488], [0.986, 8.476, 1.73], [6.506, 2.224, 6.071], [0.337, 7.229, 8.196], [1.355, 2.448, 6.349], [8.999, 6.696, 1.401], [9.081, 11.68, 0.996], [6.716, 5.193, 1.561], [5.888, 2.005, 1.235], [10.686, 9.547, 0.62], [7.598, 2.115, 10.336], [8.822, 5.415, 4.234], [7.107, 10.536, 5.05], [5.851, 5.191, 7.037], [4.288, 2.117, 11.445], [6.052, 12.134, 7.201], [3.602, 6.832, 1.676], [2.031, 7.555, 10.3]]}}, "structure_relaxed_by_dft": {"cubic_cell_side_angstrom": 12.137, "positions_angstrom": {"Bi": [[7.307, 6.528, 3.088], [4.557, 1.409, 6.382], [1.631, 5.779, 2.411], [2.847, 11.833, 3.751], [0.898, 4.236, 11.135], [10.038, 3.442, 3.273], [2.871, 10.162, 9.72], [8.113, 9.421, 12.12], [9.001, 9.248, 5.396], [6.439, 3.518, 9.32], [3.988, 6.607, 9.683], [6.269, 1.919, 3.253], [1.389, 10.547, 0.642], [6.807, 10.592, 2.989], [10.881, 7.509, 1.244], [5.098, 9.996, 6.444], [11.342, 5.374, 7.172], [1.358, 11.267, 6.884], [8.004, 4.945, 0.155], [10.028, 10.713, 8.806], [6.595, 11.115, 9.349], [9.655, 2.542, 9.351], [12.017, 0.692, 10.717]], "La": [[4.735, 12.013, 0.3], [0.772, 1.855, 1.785], [7.84, 4.211, 6.001], [10.342, 11.064, 2.638], [1.99, 7.461, 6.429], [2.096, 3.789, 7.934], [8.231, 0.424, 5.985], [4.348, 4.307, 0.448], [8.666, 1.297, 0.51]], "Nb": [[4.763, 5.485, 6.102], [0.852, 8.937, 3.567], [1.934, 3.392, 4.679], [0.235, 8.113, 9.711], [3.279, 1.311, 9.987], [3.795, 8.428, 1.844]], "O": [[3.094, 4.947, 10.606], [11.171, 8.571, 3.363], [7.75, 0.423, 3.513], [2.949, 4.771, 3.662], [3.18, 9.517, 3.296], [6.024, 5.235, 4.742], [2.407, 12.107, 11.227], [11.602, 7.221, 11.113], [1.938, 3.854, 0.857], [8.557, 3.404, 1.567], [3.709, 9.594, 0.418], [1.127, 9.531, 5.343], [9.173, 2.572, 4.993], [8.618, 9.927, 10.125], [1.716, 2.553, 10.019], [6.032, 4.872, 10.92], [2.687, 0.009, 1.634], [6.332, 10.569, 11.451], [8.522, 9.355, 3.191], [4.955, 0.263, 3.797], [0.617, 10.787, 2.833], [2.563, 1.991, 3.579], [2.265, 12.084, 8.699], [11.845, 3.937, 8.533], [8.561, 10.368, 7.35], [3.321, 5.867, 7.828], [8.335, 4.058, 8.391], [11.805, 2.558, 11.841], [0.979, 5.005, 6.061], [4.25, 7.249, 5.782], [4.756, 0.037, 10.004], [3.983, 2.227, 8.413], [10.554, 1.437, 2.372], [1.475, 7.175, 4.151], [9.026, 1.071, 8.03], [1.941, 9.468, 7.862], [9.872, 0.585, 10.736], [0.684, 9.896, 10.361], [0.405, 3.55, 3.569], [5.233, 9.618, 8.579], [9.965, 11.04, 4.986], [3.634, 3.938, 5.956], [3.339, 11.381, 6.167], [10.969, 8.754, 8.623], [11.963, 12.076, 0.542], [5.585, 8.388, 2.171], [1.41, 8.304, 1.753], [6.505, 2.28, 5.951], [0.461, 6.705, 8.228], [1.662, 2.255, 6.173], [8.8, 6.716, 1.346], [8.335, 11.185, 1.163], [6.418, 5.22, 1.545], [6.238, 1.403, 1.201], [10.378, 9.405, 0.675], [7.905, 2.652, 10.74], [8.763, 5.348, 4.127], [7.026, 10.195, 5.161], [5.974, 5.181, 7.488], [4.108, 2.18, 11.446], [5.885, 11.941, 7.021], [3.465, 6.523, 1.445], [2.24, 7.778, 9.944]]}}, "run_times": ["r²SCAN response to a field in our DFT code, 8 runs (100 to 101 atoms): 42 to 52 s each on one H100.", "r²SCAN+rVV10 relaxation in our DFT code, 4 runs (100 to 101 atoms): 279 to 643 s each on 8 vCPUs (Intel Xeon).", "r²SCAN+rVV10 force constants in our DFT code, along moves proposed by the learned potential PET-MAD-S 1.6, 4 runs (100 to 101 atoms): 258 to 691 s each on 8 vCPUs (AMD EPYC, Intel Xeon)."]}